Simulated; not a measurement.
{"formula": "TlBiCuCl6", "space_group": "C2", "property": "effective masses", "method": {"name": "r²SCAN+rVV10 without spin–orbit coupling or phonons, as the bare bands' conductivity masses, averaged over each edge's carriers at 300 K", "program": "The DFT code and BoltzTraP2 26.3.1"}, "notes": ["A carrier's mass is the harmonic mean over directions.", "The distance to the next band is the least at one k-point, among the states within 0.1 eV of the edge.", "Spin–orbit coupling on its heavy atoms can change the masses markedly.", "The moments are held in their order, which a real crystal may have lost at 300 K. Another order, even of nearly the same energy, can halve or double a heavy mass.", "Values are capped at 50 mₑ. A heavier mass is only rough, and the interpolation's noise can make it far too light.", "The remaining notes are on the crystal's structure and ground state.", "r²SCAN binds monovalent Cu in halides too weakly against divalent Cu and the metal, by 0.3 to 0.5 eV for each Cu atom in our tests against measurement. So it makes the real CuCl, CuBr and CuI unstable, and halides with less Cu too stable.", "Without a U, the gap in r²SCAN+rVV10 of a compound with moments on an open d shell can be several times too narrow.", "r²SCAN+rVV10 can choose the wrong magnetic order, or give one to a crystal that really has none."], "caution": "Some of these results are doubtful; see the notes after them.", "structure": {"cell": {"a": 6.96, "b": 11.335, "c": 6.699, "beta": 94.65}, "sites": [["Tl", "2a", 0, 0, 0], ["Bi", "2b", 0, 0.6649, 0.5], ["Cu", "2b", 0, 0.322, 0.5], ["Cl", "4c", 0.1262, 0.4632, 0.7176], ["Cl", "4c", 0.1672, 0.1794, 0.691], ["Cl", "4c", 0.1884, 0.8062, 0.756]], "relaxed_in": "r²SCAN+rVV10", "starting_structure": "a calculated one from the Alexandria database"}, "values": {"electron_mass_mₑ": 37, "electron_masses_by_direction_mₑ": {"at 2° from the normal to the bc plane": 16, "at 2° from c": "over 50", "along b": "over 50"}, "electron_density_of_states_mass_mₑ": 15, "effective_density_of_conduction_states_at_300_K_per_cm3": 1.4e+21, "distance_to_the_next_conduction_band_of_its_spin_eV": 2.73, "hole_mass_mₑ": 5.6, "hole_masses_by_direction_mₑ": {"at 21° from [10−1]": 2.7, "at 19° from [101]": 9.7, "along b": 16}, "hole_density_of_states_mass_mₑ": 10, "effective_density_of_valence_states_at_300_K_per_cm3": 8.4e+20, "distance_to_the_next_valence_band_of_its_spin_eV": 0.02}, "ground_state": {"method": "r²SCAN+rVV10", "program": "dft", "energy_above_hull_meV_per_atom": 54, "magnetic_order": "antiferromagnetic"}, "notes_on_the_results": {"notes": ["Electrons: 15.6 mₑ at 2° from the normal to the bc plane, 85 at 2° from c and 170 along b, with a harmonic mean of 36.7. Their density-of-states mass, with all bands and valleys, is 14.6 mₑ. At the edge's own wavevector, the next band of its spin lies 2.98 eV higher. Among the states within 0.1 eV of the edge, that vertical distance falls to about 2.73 eV.", "The gap of these bands, 1.03 eV, is well under HSE06's, 2.19, but HSE06 can overstate the gaps of such compounds, so either may be the nearer.", "The magnetic cell is twice as large as the crystal's primitive cell. That folds the bands, so the next band can be the same one, brought from another wavevector."], "on_the_method": {"known_error": "We have no test on magnets or on bands as narrow as its electrons' and holes', whose masses depend strongly on the functional, and whose real carriers often hop as small polarons."}}, "run_times": {"this_property": ["r²SCAN+rVV10 single point with band energies, 7 runs (18 atoms, 96 k-points, spin-polarised): from 17 s (bands at 22 k-points) to 5.6 min (bands at 320 k-points) on 16 vCPUs, summing to 17 min.", "BoltzTraP2, band interpolation and Boltzmann transport (18 atoms, 12 bands, 546 irreducible k-points): 17 s on 4 vCPUs (AMD EPYC).", "Together these used 4.6 vCPU-hours."]}}